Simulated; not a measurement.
{"formula": "LaInBr", "space_group": "R-3m", "property": "Bader charges", "method": {"name": "r²SCAN+rVV10, with Bader's analysis of the density", "program": "our DFT code", "known_error": "In our tests on over 100 crystals, our DFT code's and VASP's mean charges of an element differed by 0.01 e in the median, and by about 0.3 e at most, in perchlorates, where our DFT code's match a calculation with all the electrons."}, "notes": ["A Bader charge is not an oxidation state: in a salt it's usually smaller, and in an alloy it also counts how the atoms share the space.", "Our own script averages the atoms' charges, and gives any maximum of the density on a bond between two like atoms of a non-metal or metalloid to those atoms."], "caution": "The crystal's structure or ground state is in some doubt; see the notes after the results.", "structure": {"cell": {"a": 4.613, "c": 31.374}, "sites": [["La", "6c", 0, 0, 0.0726], ["In", "6c", 0, 0, 0.3478], ["Br", "6c", 0, 0, 0.209]], "relaxed_in": "r²SCAN+rVV10", "starting_structure": "a calculated one from the Alexandria database"}, "values": {"mean_charges_e": {"La": 1.62, "In": -0.86, "Br": -0.77}, "mean_basin_volumes_Å3": {"La": 25.0, "In": 31.4, "Br": 39.2}}, "ground_state": {"method": "r²SCAN+rVV10", "program": "our DFT code", "energy_above_hull_meV_per_atom": 51, "magnetic_order": "none"}, "notes_on_the_results": {"notes": ["The remaining notes are on the crystal's structure and ground state.", "In r²SCAN+rVV10, a gap as narrow as this crystal's is often half the real one, or less."]}, "run_times": {"this_property": ["Our DFT code, r²SCAN+rVV10 single point with Bader charges (6 atoms, 256 k-points): 9 s on 4 vCPUs (AMD EPYC)."]}}